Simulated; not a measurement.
{"formula": "Ti2Ni2GaBi", "space_group": "I-42d", "property": "infrared spectrum", "method": {"name": "r²SCAN, from the harmonic vibrations at Γ and the Born charges", "program": "dft", "known_error": "In our tests of r²SCAN on 200 measured infrared and Raman lines of 41 crystals, half of the frequencies were within 1.6% and nine in ten within 7%, soft ones worst, but no intensity was compared with a measurement."}, "notes": ["By symmetry, the optical modes are 2A1 + 4B1, seen in Raman spectra alone; 4B2 + 10E, seen in both Raman and infrared spectra; and 3A2, seen in neither.", "Only a few kinds of bond are examined in naming a mode's motion, so it may also stretch others.", "The lines are at their harmonic, transverse frequencies. Stability away from Γ wasn't calculated. Intensities are areas, averaged over directions and for a mole of the formula as it's written. A relative one has the largest as 100, and is null where symmetry forbids the line. Brackets give the direction of the field that is absorbed. Only the main shares of the kinetic energy are given.", "The values leave out spin–orbit coupling.", "The remaining notes are on the crystal's structure and ground state.", "Without spin–orbit coupling, the gap in r²SCAN of a compound of Pb, Bi or Po can be far wider than the real one, as it is in PbTe and Bi₂Te₃."], "structure": {"cell": {"a": 5.861, "c": 11.673}, "sites": [["Ti", "8c", 0, 0, 0.24], ["Ni", "8d", 0.2344, 0.25, 0.125], ["Ga", "4a", 0, 0, 0], ["Bi", "4b", 0, 0, 0.5]], "relaxed_in": "r²SCAN", "starting_structure": "a calculated one from the Open Quantum Materials Database"}, "values": {"infrared_active_lines": 14, "strongest_line_cm-1": 286, "its_intensity_km_per_mol": 836, "total_intensity_km_per_mol": 2576, "highest_polar_longitudinal_frequency_cm-1": 307, "lines": [{"frequency_cm-1": 90, "symmetry": "E (⊥ c)", "relative_intensity": 0, "raman_active": true, "kinetic_energy": "Bi 77%"}, {"frequency_cm-1": 93, "symmetry": "B1", "relative_intensity": null, "raman_active": true, "kinetic_energy": "Bi 82%"}, {"frequency_cm-1": 111, "symmetry": "E (⊥ c)", "relative_intensity": 0, "raman_active": true, "kinetic_energy": "Bi 37%, Ga 31%, Ti 19%"}, {"frequency_cm-1": 127, "symmetry": "B2 (∥ c)", "relative_intensity": 1, "raman_active": true, "kinetic_energy": "Bi 46%, Ga 26%, Ni 22%"}, {"frequency_cm-1": 137, "symmetry": "E (⊥ c)", "relative_intensity": 0, "raman_active": true, "kinetic_energy": "Ga 67%, Ti 22%"}, {"frequency_cm-1": 160, "symmetry": "B1", "relative_intensity": null, "raman_active": true, "kinetic_energy": "Ga 71%, Ti 18%"}, {"frequency_cm-1": 184, "symmetry": "E (⊥ c)", "relative_intensity": 6, "raman_active": true, "kinetic_energy": "Ni 56%, Ti 42%"}, {"frequency_cm-1": 199, "symmetry": "E (⊥ c)", "relative_intensity": 2, "raman_active": true, "kinetic_energy": "Ni 60%, Ti 30%", "motion": "stretches Ni–Bi"}, {"frequency_cm-1": 209, "symmetry": "A2", "relative_intensity": null, "raman_active": false, "kinetic_energy": "Ni 95%"}, {"frequency_cm-1": 211, "symmetry": "E (⊥ c)", "relative_intensity": 9, "raman_active": true, "kinetic_energy": "Ga 43%, Ni 30%, Ti 21%"}, {"frequency_cm-1": 216, "symmetry": "A1", "relative_intensity": null, "raman_active": true, "kinetic_energy": "Ni 96%", "motion": "stretches Ni–Bi"}, {"frequency_cm-1": 220, "symmetry": "B2 (∥ c)", "relative_intensity": 2, "raman_active": true, "kinetic_energy": "Ni 37%, Ti 34%, Ga 19%", "motion": "stretches Ni–Bi"}, {"frequency_cm-1": 221, "symmetry": "A2", "relative_intensity": null, "raman_active": false, "kinetic_energy": "Ti 59%, Ni 41%"}, {"frequency_cm-1": 228, "symmetry": "B2 (∥ c)", "relative_intensity": 45, "raman_active": true, "kinetic_energy": "Ni 61%, Ga 36%"}, {"frequency_cm-1": 231, "symmetry": "B1", "relative_intensity": null, "raman_active": true, "kinetic_energy": "Ni 71%, Ti 16%", "motion": "stretches Ni–Bi"}, {"frequency_cm-1": 233, "symmetry": "E (⊥ c)", "relative_intensity": 20, "raman_active": true, "kinetic_energy": "Ti 46%, Ga 29%, Ni 24%"}, {"frequency_cm-1": 237, "symmetry": "A1", "relative_intensity": null, "raman_active": true, "kinetic_energy": "Ti 96%"}, {"frequency_cm-1": 238, "symmetry": "E (⊥ c)", "relative_intensity": 68, "raman_active": true, "kinetic_energy": "Ni 47%, Ti 40%", "motion": "stretches Ni–Bi"}, {"frequency_cm-1": 255, "symmetry": "A2", "relative_intensity": null, "raman_active": false, "kinetic_energy": "Ni 64%, Ti 36%", "motion": "stretches Ni–Bi"}, {"frequency_cm-1": 266, "symmetry": "B2 (∥ c)", "relative_intensity": 54, "raman_active": true, "kinetic_energy": "Ni 56%, Ti 38%", "motion": "stretches Ni–Bi"}, {"frequency_cm-1": 272, "symmetry": "B1", "relative_intensity": null, "raman_active": true, "kinetic_energy": "Ti 55%, Ga 28%, Ni 16%"}, {"frequency_cm-1": 280, "symmetry": "E (⊥ c)", "relative_intensity": 0, "raman_active": true, "kinetic_energy": "Ti 71%, Ni 18%"}, {"frequency_cm-1": 286, "symmetry": "E (⊥ c)", "relative_intensity": 100, "raman_active": true, "kinetic_energy": "Ti 78%, Ni 15%"}]}, "ground_state": {"method": "r²SCAN", "program": "dft", "energy_above_hull_meV_per_atom": 0, "magnetic_order": "none"}, "notes_on_the_results": {"notes": ["The Born charges, as means over directions and each element's atoms, are 2.76 for Ti, −3.93 for Ni, 1.07 for Ga and 1.26 for Bi. A line's dipole needn't follow from the mean Born charges, since their principal values run from 2.18 to 3.34 for Ti."]}, "run_times": {"this_property": ["r²SCAN DFPT Γ-point phonons, permittivity and Born charges with their ground state (12 atoms, 200 k-points, further k-points of its own for the field's response): 2.2 min on 16 vCPUs (Intel Xeon)."]}}